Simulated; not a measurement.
{"formula": "CaScMgPt2", "space_group": "I-4m2", "property": "orbital make-up of the electronic states", "method": {"name": "r²SCAN, with Löwdin's projections of the states", "program": "our DFT code", "known_error": "In our tests on 61 crystals, our DFT code and VASP agreed within 0.05 eV on a centre and 1 point on a share nine times in ten, but another choice of orbitals often changes a share by 10 to 60% of itself, and typically moves a centre by 0.1 eV, or by 0.3 for an early metal's d and 0.7 for a metal's p."}, "notes": ["Our DFT code projects the states on free atoms' orbitals, made orthogonal by Löwdin's method, and our own script averages over energy, so counts and shares are approximate.", "A shell's centre is the mean energy of the middle 80% of its filled states, over all its element's atoms, and its marks are the means around their 10% and 90% points. Its count includes its share of the bonds, so a formally empty shell has one too.", "Energies are from the Fermi level, and states are counted down to −12 eV, or −17 for Sc 3d. A shell may have gaps between its marks, so its centre is a mean and needn't be a level. Weight in a distant band can pull a mark far out, and the centre too.", "Densities of states are of both spins, and are converged to about 5%, except beside narrow peaks and in dips. Those at the Fermi level are averaged over about 0.1 eV, so beside a steep edge they take in its tail.", "The empty d shell of Ca is projected on for the shares, and not for the counts.", "The d shells of Ca and Sc are wide enough to take in part of the neighbours' states, so their weight in the filled states and at the Fermi level can be too high.", "These states are calculated without spin–orbit coupling, which would split Pt 5d."], "caution": "Some of these results are doubtful; see the notes after them.", "structure": {"cell": {"a": 4.26, "c": 11.773}, "sites": [["Ca", "2a", 0, 0, 0], ["Sc", "2c", 0, 0.5, 0.25], ["Mg", "2d", 0, 0.5, 0.75], ["Pt", "4e", 0, 0, 0.3886]], "relaxed_in": "r²SCAN", "starting_structure": "a calculated one from the Alexandria database"}, "values": {"filled_shells": {"Sc 3d": {"electrons_per_atom": 1.9, "centre_eV": -2.42, "lower_mark_eV": -4.3, "upper_mark_eV": -0.3}, "Pt 5d": {"electrons_per_atom": 9.3, "centre_eV": -3.45, "lower_mark_eV": -4.4, "upper_mark_eV": -2.5}}, "states_at_the_fermi_level_per_eV_per_atom": 0.41, "mean_states_per_eV_per_atom_in_ranges_from_the_fermi_level": {"−1.5 to 0 eV": 0.35, "−0.3 to 0 eV": 0.5, "0 to 0.3 eV": 0.45, "0 to 1.5 eV": 0.68}, "shares_at_the_fermi_level_percent": {"Sc 3d": 34, "Ca 3d": 12, "Pt 5d": 10, "the rest": 44}, "states_at_the_fermi_level_per_eV_per_atom_of_its_element": {"Ca 3d": 0.24, "Sc 3d": 0.7, "Pt 5d": 0.11}}, "ground_state": {"method": "r²SCAN", "program": "our DFT code", "energy_above_hull_meV_per_atom": 75, "magnetic_order": "none"}, "notes_on_the_results": {"notes": ["Within 1.5 eV of the Fermi level the density of states, per eV and atom and averaged over about 0.1 eV, is highest (1.15) at +1.05 eV. It stays above half of that from +0.58 to +1.38 eV. Within 1.5 eV of the Fermi level it is lowest (0.22) at −0.75 eV.", "The rest of the states lies in shells that aren't named, such as most elements' outer s, or in no orbital, as between the atoms. At the Fermi level it is so large that the named shells are a poor description. Most metals' empty p shells aren't projected on, so their neighbours' counts and shares take in part of that weight."]}, "run_times": {"this_property": ["Our DFT code, r²SCAN single point with density of states, 2 runs (5 atoms, 9×9×9 k-mesh, 16×16×16 k-mesh for the density of states): 81 s each on 4 vCPUs (Intel Xeon).", "Of these, the runs added for the analysis of the shells (methods run: r²SCAN) used 5.4 vCPU-minutes.", "Of these, the runs added for the analysis of the Fermi level (methods run: r²SCAN) used 5.4 vCPU-minutes.", "A calculation may also rest on runs that weren't added for it."]}}